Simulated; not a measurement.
{"material": "amorphous W₄₁N₃₃Al₁₃Ir₁₃", "nominal_atomic_percent": {"Al": 13.0, "Ir": 13.0, "N": 33.0, "W": 41.0}, "how_its_cells_were_made": "The learned potential PET-MAD-S 1.6 cooled 6 melts of about 100 atoms (starting temperature 4000 to 4400 K) at 87 to 97 K/ps, with its pressure corrected to DFT's, to 45% of their starting temperature, and then to 300 K in a few ps. VASP, in r²SCAN at one k-point, without spin, then relaxed each glass's atoms and volume at 0 K. Springs keep nitrogen atoms from pairing while a cell is hot, so a real melt might lose that nitrogen as gas. So fast a quench leaves more disorder than a real glass has, and the composition may really crystallise or unmix.", "cells": 5, "density": {"method": "The volume that VASP's r²SCAN gave after the learned potential's quench.", "known_error": "Against 31 measured amorphous metals it was 3% high on average, and its root-mean-square error in a change was 9%.", "g_per_cm3": 13.4}, "resistivity": {"method": "Calculated by the Kubo–Greenwood formula, in r²SCAN without spin, by our plane-wave PAW DFT code, at 500 eV on a shifted 3×3×3 mesh. The formula's delta function is broadened to a half-width of 0.1 eV at 1/e of its height. The cells' conductivities are averaged over the axes and then over the cells. The structure is VASP's relaxed one, with no thermal motion, so the temperature enters only by the Fermi function. Spin–orbit coupling, localisation beyond the cell, and a real sample's impurities, voids and surfaces are left out.", "known_error": "It narrowly missed our bar on 93 measured amorphous metals with under 40% of Mn, Fe and Co. It was about 10% low on average, and the root-mean-square error of the logarithm was 26% (32% among films), against 53% for one constant. By a split made afterwards, the 71 that are based on transition metals give 21% against 28%, with 83% of clearly different pairs in the right order, where our bar is 85%. All ten that measure over 300 µΩ cm came out at 0.4 to 0.7 of that. Only one of the 93 held nitrogen, and none was a boride or phosphide of an early transition metal.", "numerical_tests": "In tests on other cells, a 4×4×4 mesh moved seven resistivities by −2 to +7%. In PBEsol, 200 atoms moved three glasses' by about 1%, and raised a better conductor's by 19%. Our own sum on VASP's matrix elements agreed within 3% in three cells, in r²SCAN and PBEsol.", "cautions": ["Some of these results are doubtful; see the notes after them."], "at_300_k_microohm_cm": 343.0, "its_standard_error_over_the_cells": 5.0, "by_cell_microohm_cm": {"1": 338.0, "2": 340.0, "3": 364.0, "4": 341.0, "5": 331.0}, "at_other_broadenings_microohm_cm": {"0.05 eV": 406.0, "0.2 eV": 312.0, "0.4 eV": 278.0}, "notes_on_the_results": {"cautions": ["In cells 1, 2, 3, 4 and 5, the program found no broadening at which the conductivity is level at 300 K.", "The ten checked alloys that were calculated at over 200 µΩ cm came out at 0.5 to 1.4 of their measured values, and mostly too low."]}}, "thermal_conductivity": {"method": "The electrons' part is from the same Kubo–Greenwood sums, in r²SCAN without spin, by our plane-wave PAW DFT code. The vibrations' part is by the harmonic theory of Allen and Feldman, in r²SCAN without spin, by our plane-wave PAW DFT code. That relaxed the atoms of cells 1 and 2 again, and found the force constants by perturbation theory, at 500 eV and Γ with the levels smeared by 0.2 eV. They were interpolated to 4×4×4 wavevectors, and the theory's delta function was given a standard deviation of 0.65 to 0.67 meV. The structure is frozen at every temperature. Anharmonicity and the long free paths of sound waves are left out.", "known_error": "It failed our check on 17 totals from laboratories, with a root-mean-square error of the logarithm of 44%, against 42% for a guess from one resistivity for all. Without one paper's three Fe–Sn films, whose values are indirect, those are 27 and 39%. By a split made afterwards, the seven non-magnetic ones, all bulk glasses of Zr or Pd, give 9 and 15%, but are too few to judge by. The electrons' part has the resistivity's error. In five non-magnetic glasses the vibrations' part was 0.4 to 0.8 of what the measured total leaves after the Wiedemann–Franz law. Only room temperature was compared.", "total_at_300_k_w_per_m_k": 2.65, "electrons_part_at_300_k_w_per_m_k": 2.19, "their_lorenz_number_v2_per_k2": 2.5e-08, "vibrations_part_at_300_k_w_per_m_k": 0.46, "total_by_temperature_w_per_m_k": {"100 K": 1.06, "150 K": 1.48, "200 K": 1.88, "250 K": 2.27, "300 K": 2.65, "400 K": 3.41, "500 K": 4.19, "600 K": 5.0}}, "thermopower": {"method": "The same Kubo–Greenwood sums, in r²SCAN without spin, by our plane-wave PAW DFT code.", "known_error": "It isn't converged in the mesh or the broadening, and halving or doubling that flipped its sign in about a third of 270 alloys. In three papers' nine glasses, eight of them based on Ca or Ga, its sign was right, and its root-mean-square error was 4 µV/K, against 6 for guessing zero. It didn't follow their changes with composition.", "at_300_k_microvolt_per_k": 1.9, "its_standard_error_over_the_cells": 1.0, "at_other_broadenings_microvolt_per_k": {"0.05 eV": 5.9, "0.2 eV": 0.6}}, "density_of_states": {"method": "Our sums over the same levels, in r²SCAN without spin, by our plane-wave PAW DFT code, each broadened by exp(−x²/s²) with s = 0.15 eV, and counting both spins.", "known_error": "It wasn't checked against measurements. A measured Sommerfeld coefficient is larger than the bare one, by the electrons' coupling to vibrations and spins.", "at_the_fermi_level_per_ev_and_atom": 0.37, "bare_sommerfeld_coefficient_mj_per_k2_and_mole_of_atoms": 0.87, "by_depth_below_the_fermi_level_per_ev_and_atom": {"0.5 eV": 0.44, "1 eV": 0.53, "1.5 eV": 0.56, "2 eV": 0.58, "2.5 eV": 0.61, "3 eV": 0.66, "3.5 eV": 0.68, "4 eV": 0.71, "4.5 eV": 0.73, "5 eV": 0.7, "5.5 eV": 0.64, "6 eV": 0.58, "6.5 eV": 0.58, "7 eV": 0.54, "7.5 eV": 0.46, "8 eV": 0.39}}, "thermodynamics": {"method": "Our harmonic sums over the modes of cells 1 and 2, in r²SCAN without spin, by our plane-wave PAW DFT code, at constant volume and with no part for electrons or spins.", "known_error": "They weren't checked against measurements. They leave out anharmonicity, expansion, the glass transition and the configurational entropy.", "heat_capacity_j_per_g_k": {"100 K": 0.103, "150 K": 0.136, "200 K": 0.159, "250 K": 0.176, "300 K": 0.188, "400 K": 0.203, "500 K": 0.211, "600 K": 0.217}, "vibrational_entropy_at_300_k_j_per_k_and_mole_of_atoms": 25.9, "zero_point_energy_mev_per_atom": 55.0}, "notes_on_the_results": {"remarks": ["One melt gave no relaxation. The relaxation stalled."]}, "run_times": ["r²SCAN ground state and Kubo–Greenwood sums in our DFT code, 5 runs (98 to 102 atoms): 147 to 202 s each on 16 vCPUs (AMD EPYC).", "r²SCAN relaxation, perturbation theory and Allen–Feldman sums in our DFT code, 2 runs (98 to 102 atoms): 496 to 548 s each on 16 vCPUs (AMD EPYC)."]}